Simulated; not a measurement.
{"formula": "ZnS", "space_group": "P3m1", "property": "piezoelectric response", "method": {"name": "r²SCAN, from the Berry phases and stresses of strained cells, the Born charges and the vibrations at Γ, at 0 K", "program": "dft", "known_error": "In our tests of r²SCAN on three crystals like wurtzite, d₃₃ was 2 to 20% from the measured one, and a soft crystal's coefficients, or those whose electrons' and atoms' parts largely cancel, can be much further off."}, "notes": ["The coefficients are the independent ones of one domain, in Voigt's notation, with x along a and y in the plane of a and b. e is for a held strain, and d for a free crystal. Both change sign in the inverted crystal.", "The remaining notes are on the crystal's structure and ground state.", "The gap in r²SCAN is typically 20 to 30% too narrow, by our tests."], "caution": "Some of these results are doubtful; see the notes after them.", "structure": {"cell": {"a": 3.81, "c": 43.599}, "sites": [["Zn", "1a", 0, 0, 0], ["Zn", "1a", 0, 0, 0.1429], ["Zn", "1a", 0, 0, 0.2859], ["Zn", "1a", 0, 0, 0.5001], ["Zn", "1a", 0, 0, 0.7143], ["Zn", "1b", "1/3", "2/3", 0.2144], ["Zn", "1b", "1/3", "2/3", 0.4286], ["Zn", "1b", "1/3", "2/3", 0.5716], ["Zn", "1b", "1/3", "2/3", 0.7857], ["Zn", "1b", "1/3", "2/3", 0.9287], ["Zn", "1c", "2/3", "1/3", 0.0715], ["Zn", "1c", "2/3", "1/3", 0.3573], ["Zn", "1c", "2/3", "1/3", 0.643], ["Zn", "1c", "2/3", "1/3", 0.8572], ["S", "1a", 0, 0, 0.0894], ["S", "1a", 0, 0, 0.2324], ["S", "1a", 0, 0, 0.4465], ["S", "1a", 0, 0, 0.6608], ["S", "1a", 0, 0, 0.9465], ["S", "1b", "1/3", "2/3", 0.1608], ["S", "1b", "1/3", "2/3", 0.3751], ["S", "1b", "1/3", "2/3", 0.5181], ["S", "1b", "1/3", "2/3", 0.7322], ["S", "1b", "1/3", "2/3", 0.8751], ["S", "1c", "2/3", "1/3", 0.0179], ["S", "1c", "2/3", "1/3", 0.3037], ["S", "1c", "2/3", "1/3", 0.5894], ["S", "1c", "2/3", "1/3", 0.8036]], "relaxed_in": "r²SCAN", "starting_structure": "a calculated one from the Materials Project"}, "values": {"largest_longitudinal_e_C_per_m2": 0.16, "largest_longitudinal_d_pC_per_N": 1.6, "largest_shear_d_pC_per_N": 2.8, "size_of_hydrostatic_d_pC_per_N": 0.2, "largest_longitudinal_g_mV_m_per_N": 21.3, "largest_thickness_coupling_k2_percent": 0.2, "largest_shear_thickness_coupling_k2_percent": 0.4, "largest_clamped_film_e31f_C_per_m2": 0.15, "largest_harvesting_figure_GPa": 0.28, "e_C_per_m2": {"e15": 0.08, "e22": 0.0, "e31": 0.1, "e33": -0.16}, "d_pC_per_N": {"d15": 2.8, "d22": 0.0, "d31": 0.9, "d33": -1.6}, "elastic_constants_GPa": {"C11": 130, "C12": 60.2, "C13": 45.4, "C33": 147, "C44": 30.6, "C14": 0.0}}, "ground_state": {"method": "r²SCAN", "program": "dft", "energy_above_hull_meV_per_atom": 0, "magnetic_order": "none"}, "notes_on_the_results": {"notes": ["The longitudinal e is largest in size along c, at −0.16 C/m². Of that, +0.75 comes from the electrons with the atoms held, and −0.91 from the atoms' shifts, which follow the vibration at 273 cm⁻¹ (67% S and 33% Zn, by kinetic energy).", "A plate's most nearly longitudinal thickness vibration has a coupling k² of up to 0.2%, with the plate's normal along c. Along it, the static permittivity with the cell held is 8.6, and the stiffness against stretching is 147 GPa. A shear thickness vibration's k² is up to 0.4%, with the normal along any direction 32° from c. Its motion is along (x, y, z) = (0.91, 0.00, −0.42) if the normal lies between x and z, with an e of 0.11 C/m² in size and a stiffness at zero field of 42.1 GPa. The static permittivity along that normal is 8.5.", "In a film that its substrate holds in the plane, the transverse coefficient e₃₁,f, which is the charge on its faces for a stretch in the plane, is up to 0.15 C/m² in size, with the film's normal along any direction 64° from c. With that normal, e₃₁,f is −0.15 C/m² for a stretch along (x, y, z) = (−0.44, 0.00, 0.90) if the normal lies between x and z, against +0.01 for one across that. Of the −0.15, +0.66 comes from the electrons with the atoms held, and −0.81 from the atoms' shifts, to which the vibration at 274 cm⁻¹ (67% S and 33% Zn, by kinetic energy) gives −0.54. The harvesting figure e₃₁,f²/ε is up to 0.28 GPa, with the normal along any direction 64° from c, where the film's relative permittivity is 8.5.", "In size, the largest longitudinal d is 1.6 pC/N, along c. The largest voltage coefficient g of a plate with electrodes on its faces, which is d over the free crystal's permittivity, both along its normal, is 21.3 mV m/N, along c. The largest shear coefficient of any cut is 2.8 pC/N in size, with the field along any direction normal to c, and the shear in a plane that contains the field. The hydrostatic coefficient, which is the polarisation that an equal pressure on all sides gives, is 0.2 pC/N in size. For a field along the polar axis, in whichever sense gives the larger result, the least of the three principal strain coefficients is −0.9 pC/N.", "The electrons' and the atoms' parts largely cancel, so e and the figures that follow from it are rough."]}, "run_times": {"this_property": ["r²SCAN DFPT Γ-point phonons, permittivity and Born charges with their ground state (28 atoms, 49 k-points, further k-points of its own for the field's response): 4.5 min on 16 vCPUs (Intel Xeon).", "r²SCAN single point with Berry-phase polarisation (28 atoms, 49 k-points): 32 s on 4 vCPUs (Intel Xeon).", "r²SCAN single point with Berry-phase polarisation, 4 runs (28 atoms, 49 k-points): 17 to 21 s each on 16 vCPUs (Intel Xeon), summing to 75 s.", "Together these used 93 vCPU-minutes."]}}